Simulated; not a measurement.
{"formula": "YCuSe2", "space_group": "C2/m", "property": "point defect", "of": {"defect": "Ni on Cu's site"}, "method": {"name": "DD-RSH-CAM supercell at one k-point, with the atoms held where r²SCAN left them after a search in PBEsol, and corrected for its size", "program": "VASP 6.6.1, with our DFT code for the band gap and the permittivities, and pydefect 0.10.1 for the correction", "known_error": "Only four levels of V to Ni in semiconductors were checked, which were 0.5 eV from measured ones on average and up to 1.2."}, "notes": ["Charges from +3 to −1 were calculated, in a supercell of 48 atoms whose images lie 9.6 Å apart. There, at one mean-value k-point, away from Γ, VASP relaxed 24 defect structures with PBEsol, and then, with r²SCAN, the best at each charge that the defect held. A relaxation stops, often at its first step in the second functional, once it is predicted to gain under 4 meV more in the first or 8 meV in the second, and that gain is counted. One that runs out of steps may have up to 50 meV left. The size correction (after Kumagai and Oba) uses a static permittivity of 11.2 to 15.9 by axis.", "Where Ni has a partly filled d or f shell, its levels are less sure, since its structures and spins come from semilocal functionals, and a hybrid too can misplace such a shell.", "Only the nearest neighbours are listed, so longer bonds may be left out.", "The remaining notes are on the crystal's structure and ground state.", "r²SCAN puts Cu's and Ag's filled d levels too high, so such a compound's gap is typically 0.6 to 1.1 eV too narrow, and can close."], "values": {"host_band_gap_eV": 2.24, "stable_charges": [1, 0], "transition_levels": [{"charges": "+1/0", "above_valence_band_eV": 1.3, "below_conduction_band_eV": 0.95}]}, "structure": {"cell": {"a": 14.556, "b": 4.07, "c": 7.088, "beta": 117.98}, "sites": [["Y", "4i", 0.2496, 0, 0.255], ["Cu", "4i", 0.0642, 0, 0.4056], ["Se", "4i", 0.1267, 0, 0.7954], ["Se", "4i", 0.3805, 0, 0.7058]], "relaxed_in": "r²SCAN", "starting_structure": "a guess, made by putting other elements into another crystal's structure, and relaxing or resizing it with learned potentials"}, "ground_state": {"method": "r²SCAN", "program": "our DFT code", "energy_above_hull_meV_per_atom": 3, "magnetic_order": "none"}, "notes_on_the_results": {"notes": ["VASP then ran DD-RSH-CAM on four of the defect's structures and on the perfect cell, with the atoms held. Those are the states that were stable in r²SCAN or might become so, with any other spin that lay lowest in PBEsol but that neither of the two could hold, and the hybrid hasn't tested any other charge. The valence-band top is the perfect cell's highest level, moved by r²SCAN's step from its k-point to the true top, and the gap of 2.2 eV is DD-RSH-CAM's by our DFT code. DD-RSH-CAM's share of exact exchange falls from 100% at short range to 12% at long range, which is the inverse of the crystal's electronic permittivity, and is half way between at 0.4 Å. In our tests DD-RSH-CAM gives Cu₂O its measured gap, but makes those of CuCl, CuBr and CuI 0.5 to 0.8 eV too wide.", "As the Fermi level rises through the gap, the defect's charge goes from +1 to 0. (+1/0) lies 1.30 eV above the valence-band top and 0.95 eV below the conduction-band bottom. No negative state was found to be stable in the gap.", "Counting from the valence-band top, the study from r²SCAN's energies, in HSE06's gap of 2.0 eV, has (+1/0) at 0.50 eV; (0/−1) at 1.14 eV. That puts (+1/0) 1.47 eV and (0/−1) 0.83 eV below HSE06's conduction-band bottom.", "At a charge of +1, with two unpaired electrons and 94% of the atoms' spin on one Ni, it has 4 Se at 2.39 to 2.45 Å and 1 Cu at 2.65 Å, where Cu had 4 Se at 2.46 Å and 1 Cu at 2.76 Å. At a charge of 0, with one unpaired electron and 98% of the atoms' spin on one Ni, it has 4 Se at 2.43 to 2.47 Å and 1 Cu at 2.70 Å, where Cu had 4 Se at 2.46 Å and 1 Cu at 2.76 Å.", "In DD-RSH-CAM some of the charge is in a band at a charge of +3, so that state is left out."]}, "run_times": {"this_property": ["Our DFT code, r²SCAN DFPT permittivity and Born charges with their ground state (8 atoms, 135 k-points, further k-points of its own for the field's response): 52 s on 16 vCPUs (AMD EPYC).", "Our DFT code, RPA@r²SCAN dielectric matrix at one q-point with its ground state (8 atoms, 4 k-points, 773 empty bands, 150 eV screening cutoff): 20 s on 16 vCPUs (Intel Xeon).", "Our DFT code, DD-RSH-CAM single point (8 atoms, 108 k-points): 91 s on 16 vCPUs (Intel Xeon).", "Our DFT code, DD-RSH-CAM's screened stand-in single point with band energies (8 atoms, 108 k-points, bands at 2 k-points): 2.4 min on 16 vCPUs (Intel Xeon).", "Our DFT code, r²SCAN single point (8 atoms, 48 k-points): 8 s on 4 vCPUs (Intel Xeon).", "Our DFT code, HSE06 single point with band energies (8 atoms, 108 k-points, bands at 2 k-points): 66 s on 16 vCPUs (AMD EPYC).", "Our DFT code, r²SCAN single point with band energies (8 atoms, 108 k-points, bands at 4 k-points): 11 s on 4 vCPUs (Intel Xeon).", "Our DFT code, r²SCAN DFPT Γ-point phonons, permittivity and Born charges with their ground state (8 atoms, 135 k-points, further k-points of its own for the field's response): 59 s on 16 vCPUs (AMD EPYC).", "pydefect, finite-size charge corrections, 29 runs: 2 to 4 s each on 4 vCPUs, summing to 66 s.", "Its runs, timed or not, include those on the perfect crystal, and the semilocal search for the defect's structures."]}}